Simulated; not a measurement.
{"subject": "A step of wet etching: the Si–O bond of Si(CH₃)₂(OH)–OSi(OH)₃, attacked in water by HO₂⁻, keeping its O–O bond, with 3 further water molecules", "context": "The cluster is a free molecule that stands for one site of a low-k organosilicate, with no lattice to hold it. The etchant is met in the SC-1 clean. Clusters and etchants are crossed systematically, so this needn't be a workable etch, and one step's rate isn't a film's etch rate.", "cluster_smiles": "C[Si:1](C)(O)[O:2][Si](O)(O)O", "etchant_smiles": "[O-:3]O", "numbered_atoms": "1 is the centre, 2 leaves it, and 3 or an atom like it attacks. Protons on N, O, S and halogens are free to move, so the names are of the starting forms.", "total_charge": -1, "method": {"search": "A learned potential (OrbMol-v2), with a correction for the solvent that we fitted to DFT, searched at random for the complexes, intermediates and saddles, with protons passing directly or by way of the other molecules. It kept only paths on which the named etchant breaks the named bond, though a water may bind the centre too, and which leave the cluster's other bonds whole. So an attack by another of the molecules, on another bond or on a capping group may be faster. Most of that search ran on a quicker network that we taught to copy the potential, which then refined the lowest. All structures are closed shells, so no path by way of radicals, or of the solid's own electrons and holes, was searched.", "structures_and_vibrations": "B3LYP-D4 in PySCF, in a C-PCM continuum of water with SMD's radii (but at least 2 Å for metals), then converged the lowest candidates, followed each saddle downhill to both its ends by relaxations in short steps, and gave the vibrations, by differences of its forces. Its basis is def2-SVP on H to F, and def2-TZVP on heavier atoms without the main groups' f functions, with diffuse functions on N, chalcogens and halogens. Every structure, vibration and energy here is from DFT or beyond. ", "energies": "Final energies are single points by PySCF, in the def2-TZVPD basis with density fitting, in SMD's continuum of water at 25 °C, with SMD18's radii for Br and I and at least 2 Å for each metal. Elements past Kr have def2's scalar-relativistic core potentials, and there is no other relativity, no spin–orbit coupling and no counterpoise correction. The second continuum is C-PCM, with 1.2 times the van der Waals radii (1.32 Å for H, and at least 2.4 Å for metals) and no surface tensions. The values in a vacuum are on the same structures. There most ions with two or more negative charges don't bind their last electrons, which only the basis holds in. CCSD(T) is a composite estimate of its basis limit in a vacuum, with ωB97M-V's solvation energy added: Hartree–Fock in quadruple zeta, MP2's correlation extrapolated from triple and quadruple zeta (both by PySCF), and Psi4's DLPNO-CCSD(T) less its local MP2 in triple zeta, with its normal cut-offs, but for a tight one on pairs and looser ones on triples. The bases are jun-cc-pV(n+d)Z for H, B to F and Al to Cl, cc-pwCVnZ for the d block, and aug-cc-pwCVnZ less its highest diffuse shell for the heavier p block, with core potentials from Cu on. The d block's outer cores and the heavier p block's d shells are correlated, and other cores are frozen. On 14 small reactions of ours, the local approximation was 0.014 eV (0.6% of their mean size) from canonical CCSD(T) on average, and at most 0.04 eV (3%), and bound every complex a little too weakly.", "charges_and_bond_orders": "Charges, Wiberg's bond orders (both in intrinsic atomic orbitals) and frontier levels are ωB97M-V's in SMD. Atoms are numbered by their lines in that point's own structure, and angles are in degrees.", "free_energies": "A free energy adds to each method's energy the zero-point and thermal terms of a rigid rotor and harmonic oscillator, with Grimme's free-rotor entropy for soft modes, at 1 mol/L. Each state is the lowest arrangement that was found for it, with no symmetry number or entropy of conformers, so values are for one bond. Changes of conformer and of hydrogen bonds, the moves of protons away from an intermediate's centre or within the reactants' and products' complexes, and a metal's uptake of water are all taken to be fast.", "barriers_and_rates": "The barrier is the largest rise in free energy along the path, from the separate reactants, their complex, or any intermediate that is reached before that rise's top. B3LYP-D4, with estimated thermal terms, judges which minima off the path are so reached. But where such a minimum seemed deep enough to raise the barrier, and its way in lay within about 30 kJ/mol of that top, ωB97M-V at 25 °C settles it for all methods. Every method's barrier is along the path that is lowest by ωB97M-V, which needn't be its own lowest. Rates are Eyring's, with no tunnelling or recrossing. The continuum is that of pure water at 25 °C at every temperature, which is a rough stand-in for a hot or concentrated bath, and its own entropy is counted in the energy. Bringing molecules together costs a gas's entropy here, so a barrier from the separate reactants probably grows too fast with temperature, by roughly 15 kJ/mol in 100 K, and these rates give no reliable activation energy."}, "known_errors": "These calculations missed their check against measurements, in every method. On 31 measured rates of molecules in water, ωB97M-V's barriers are 13 kJ/mol (17%) off on average, which is over a hundredfold in rate. It orders 49 of 53 clearly different pairs of molecules' rates rightly, but its differences are about as far off as the measured ones are large. Against 19 etch rates of Si, Ge and their compounds, each taken as one site's barrier, it's 27 kJ/mol (30%) off, and orders only 16 of 21 clear pairs rightly, so it doesn't predict selectivities. Its 22 activation energies are 30 kJ/mol (51%) too low on average. No molecule tested an oxidation, fluoride's attack on Si, or any bond of Si or Ge but Si–O, and nothing tested HfO₂, ZrO₂, a low-k film or any III–V compound but AlN. For Si–O bonds, ωB97M-V's barriers are 13 kJ/mol (19%) too high on average for four methylsiloxanes with H₃O⁺ and OH⁻, but 30 (30%) too low against six etch rates of silica. In our own tests, three new searches in place of the one, with an earlier and less thorough way of following them up, moved 102 barriers by 4 kJ/mol (6%) on average, 13 of them by over 10, and by at most 26. Converging and vibrating the structures again in a triple-zeta basis on every atom moved 21 smaller cases' barriers by 1.2 kJ/mol (1.4%) on average, and by at most 4. The forces leave out the grid's response. Adding it, on a finer grid, moved 34 structures' free energies by 0.3 kJ/mol on average (0.4% of a typical barrier), and by at most 3.", "separate_reactants": {"about": "The zero of every level is the cluster alone at 1 mol/L, and the etchant together with its waters at 1 mol/L, each in the continuum. The etchant's waters are arranged as in a further search, for forms with fewer hydrogen bonds, whose softer vibrations lower the free energy. ", "cluster": {"centre": "Si2", "centre's_charge": 1.74, "centre's_neighbours": [{"atoms": "Si2–O5", "group": "O(Si), which leaves", "length_ang": 1.662, "bond_order": 0.69, "charge": -1.02, "hydrogen_bonds_accepted": 0}, {"atoms": "Si2–C1", "group": "CH₃", "length_ang": 1.854, "bond_order": 0.81, "charge": -0.94, "angle_from_the_leaving_atom": 108}, {"atoms": "Si2–C3", "group": "CH₃", "length_ang": 1.847, "bond_order": 0.83, "charge": -0.92, "angle_from_the_leaving_atom": 108}, {"atoms": "Si2–O4", "group": "OH", "length_ang": 1.663, "bond_order": 0.75, "charge": -0.91, "hydrogen_bonds_accepted": 0, "angle_from_the_leaving_atom": 109}], "highest_filled_eV": -10.476, "lowest_empty_eV": 0.601}, "etchant_with_its_waters": {"molecules": "HO₂⁻ + 3 H₂O", "highest_filled_eV": -8.871, "imaginary_modes_counted_as_real_per_cm": ["54i"]}}, "mechanism": "associative: the centre takes a new group, and the bond breaks afterwards", "lowest_path_found": [{"point": "the reactants' complex", "molecules": "Si₂C₂H₉O₅⁻ + H₂O₂ + 3 H₂O", "free_energy_at_25_C_kJ_per_mol": {"ωB97M-V": -5.9, "PBE0-D3(BJ)": -10.9, "r²SCAN-D4": -15.4, "LC-ωPBE-D3(BJ)": -1.2, "ωB97M-V in C-PCM": -16.8}, "energy_without_thermal_terms_by_ωB97M-V_kJ_per_mol": -95.1, "centre": "Si2", "centre's_charge": 1.72, "centre's_neighbours": [{"atoms": "Si2–O5", "group": "O(Si), which leaves", "length_ang": 1.653, "bond_order": 0.73, "charge": -1.02, "hydrogen_bonds_accepted": 0}, {"atoms": "Si2–C1", "group": "CH₃", "length_ang": 1.852, "bond_order": 0.82, "charge": -0.92, "angle_from_the_leaving_atom": 110}, {"atoms": "Si2–C3", "group": "CH₃", "length_ang": 1.853, "bond_order": 0.81, "charge": -0.92, "angle_from_the_leaving_atom": 108}, {"atoms": "Si2–O4", "group": "OH", "length_ang": 1.673, "bond_order": 0.72, "charge": -0.9, "hydrogen_bonds_accepted": 1, "angle_from_the_leaving_atom": 108}]}, {"point": "saddle 1", "what": "Between the two ends of its descents, Si2–O10 forms and H28 moves from O10 to O13.", "unstable_mode_per_cm": "126i", "that_mode_mostly_changes": ["Si2–O10"], "free_energy_at_25_C_kJ_per_mol": {"ωB97M-V": 52.8, "PBE0-D3(BJ)": 55.9, "r²SCAN-D4": 46.8, "LC-ωPBE-D3(BJ)": 62.2, "ωB97M-V in C-PCM": 47.9}, "energy_without_thermal_terms_by_ωB97M-V_kJ_per_mol": -32.8, "centre": "Si2", "centre's_charge": 1.67, "centre's_neighbours": [{"atoms": "Si2–O5", "group": "O(Si), which leaves", "length_ang": 1.675, "bond_order": 0.69, "charge": -1.0, "hydrogen_bonds_accepted": 1}, {"atoms": "Si2–C1", "group": "CH₃", "length_ang": 1.863, "bond_order": 0.82, "charge": -0.9, "angle_from_the_leaving_atom": 118}, {"atoms": "Si2–C3", "group": "CH₃", "length_ang": 1.862, "bond_order": 0.83, "charge": -0.9, "angle_from_the_leaving_atom": 112}, {"atoms": "Si2–O4", "group": "OH", "length_ang": 1.729, "bond_order": 0.63, "charge": -0.89, "hydrogen_bonds_accepted": 1, "angle_from_the_leaving_atom": 100}, {"atoms": "Si2–O10", "group": "O(O)", "length_ang": 2.441, "bond_order": 0.17, "charge": -0.59, "hydrogen_bonds_accepted": 1, "angle_from_the_leaving_atom": 80}], "other_changing_bonds": [{"atoms": "O10–H28", "length_ang": 1.447, "bond_order": 0.25}, {"atoms": "O13–H28", "length_ang": 1.06, "bond_order": 0.61}]}, {"point": "intermediate 1", "what": "an adduct", "molecules": "Si₂C₂H₁₁O₇⁻ + 3 H₂O", "free_energy_at_25_C_kJ_per_mol": {"ωB97M-V": 39.0, "PBE0-D3(BJ)": 43.0, "r²SCAN-D4": 33.1, "LC-ωPBE-D3(BJ)": 48.1, "ωB97M-V in C-PCM": 29.7}, "energy_without_thermal_terms_by_ωB97M-V_kJ_per_mol": -55.4, "centre": "Si2", "centre's_charge": 1.65, "centre's_neighbours": [{"atoms": "Si2–O5", "group": "O(Si), which leaves", "length_ang": 1.689, "bond_order": 0.66, "charge": -1.01, "hydrogen_bonds_accepted": 0}, {"atoms": "Si2–C1", "group": "CH₃", "length_ang": 1.882, "bond_order": 0.79, "charge": -0.9, "angle_from_the_leaving_atom": 121}, {"atoms": "Si2–C3", "group": "CH₃", "length_ang": 1.88, "bond_order": 0.81, "charge": -0.9, "angle_from_the_leaving_atom": 116}, {"atoms": "Si2–O4", "group": "OH", "length_ang": 1.844, "bond_order": 0.47, "charge": -0.85, "hydrogen_bonds_accepted": 2, "angle_from_the_leaving_atom": 88}, {"atoms": "Si2–O10", "group": "O(O)", "length_ang": 1.913, "bond_order": 0.43, "charge": -0.55, "hydrogen_bonds_accepted": 1, "angle_from_the_leaving_atom": 87}]}, {"point": "saddle 2", "what": "Between the two ends of its descents, Si2–O5 breaks.", "unstable_mode_per_cm": "101i", "that_mode_mostly_changes": ["Si2–O5"], "free_energy_at_25_C_kJ_per_mol": {"ωB97M-V": 56.0, "PBE0-D3(BJ)": 62.4, "r²SCAN-D4": 54.8, "LC-ωPBE-D3(BJ)": 67.0, "ωB97M-V in C-PCM": 51.0}, "energy_without_thermal_terms_by_ωB97M-V_kJ_per_mol": -24.6, "centre": "Si2", "centre's_charge": 1.67, "centre's_neighbours": [{"atoms": "Si2–O5", "group": "O(Si), which leaves", "length_ang": 2.406, "bond_order": 0.17, "charge": -1.04, "hydrogen_bonds_accepted": 2}, {"atoms": "Si2–C1", "group": "CH₃", "length_ang": 1.865, "bond_order": 0.81, "charge": -0.9, "angle_from_the_leaving_atom": 82}, {"atoms": "Si2–C3", "group": "CH₃", "length_ang": 1.866, "bond_order": 0.81, "charge": -0.91, "angle_from_the_leaving_atom": 83}, {"atoms": "Si2–O4", "group": "OH", "length_ang": 1.667, "bond_order": 0.75, "charge": -0.92, "hydrogen_bonds_accepted": 0, "angle_from_the_leaving_atom": 85}, {"atoms": "Si2–O10", "group": "O(O)", "length_ang": 1.761, "bond_order": 0.58, "charge": -0.57, "hydrogen_bonds_accepted": 0, "angle_from_the_leaving_atom": 174}], "other_imaginary_modes_counted_as_real_per_cm": ["9i"]}, {"point": "the products' complex", "molecules": "SiC₂H₈O₃ + SiH₃O₄⁻ + 3 H₂O", "free_energy_at_25_C_kJ_per_mol": {"ωB97M-V": 13.1, "PBE0-D3(BJ)": 8.6, "r²SCAN-D4": 2.6, "LC-ωPBE-D3(BJ)": 18.9, "ωB97M-V in C-PCM": 5.9}, "energy_without_thermal_terms_by_ωB97M-V_kJ_per_mol": -65.3, "centre": "Si2", "centre's_charge": 1.7, "centre's_neighbours": [{"atoms": "Si2–O5", "group": "O(Si), which leaves", "length_ang": 3.96, "bond_order": 0, "charge": -1.03, "hydrogen_bonds_accepted": 3}, {"atoms": "Si2–C1", "group": "CH₃", "length_ang": 1.85, "bond_order": 0.83, "charge": -0.93}, {"atoms": "Si2–C3", "group": "CH₃", "length_ang": 1.847, "bond_order": 0.84, "charge": -0.92}, {"atoms": "Si2–O4", "group": "OH", "length_ang": 1.654, "bond_order": 0.77, "charge": -0.9, "hydrogen_bonds_accepted": 1}, {"atoms": "Si2–O10", "group": "O(O)", "length_ang": 1.704, "bond_order": 0.65, "charge": -0.54, "hydrogen_bonds_accepted": 1}]}], "barrier": {"at_25_C_kJ_per_mol": {"ωB97M-V": 61.9, "PBE0-D3(BJ)": 73.3, "r²SCAN-D4": 70.2, "LC-ωPBE-D3(BJ)": 68.2, "ωB97M-V in C-PCM": 67.8}, "range_over_the_methods_kJ_per_mol": 11.4, "that_range_as_percent_of_ωB97M-V's_barrier": 18, "by_ωB97M-V_it_runs": "from the reactants' complex to saddle 2", "its_parts_by_ωB97M-V_kJ_per_mol": {"energy_in_a_vacuum": 71.8, "the_continuum": -1.4, "zero_point_energy": -6.0, "thermal_enthalpy": 2.1, "minus_T_times_entropy": -4.6}, "the_same_rise_by_the_structures'_B3LYP-D4_kJ_per_mol": 81.9}, "rates": [{"celsius": 25, "barrier_by_ωB97M-V_kJ_per_mol": 61.9, "log10_of_the_rate_per_second_with_1_mol_per_L_of_etchant": {"ωB97M-V": 1.9, "PBE0-D3(BJ)": 0.0, "r²SCAN-D4": 0.5, "LC-ωPBE-D3(BJ)": 0.8, "ωB97M-V in C-PCM": 0.9}, "log10_of_the_dilute_rate_constant_from_the_separate_reactants_by_ωB97M-V_L_per_mol_s": 3.0}, {"celsius": 80, "barrier_by_ωB97M-V_kJ_per_mol": 68.2, "log10_of_the_rate_per_second_with_1_mol_per_L_of_etchant": {"ωB97M-V": 2.8, "PBE0-D3(BJ)": 1.8, "r²SCAN-D4": 2.6, "LC-ωPBE-D3(BJ)": 1.2, "ωB97M-V in C-PCM": 2.9}}], "net_reaction": {"about": "That bond's reaction with the neutral reagent, between separate molecules in the continuum with no explicit water, each at 1 mol/L but for water, which is pure. Against eight measured equilibria, ωB97M-V's net reactions are 28 kJ/mol (109%) too favourable for the four in which HF replaces a borate's OH, and 6 (47%) off on average for the rest.", "smiles": "C[Si](C)(O)O[Si](O)(O)O + OO >> C[Si](C)(O)OO + O[Si](O)(O)O", "free_energy_at_25_C_kJ_per_mol": {"ωB97M-V": 19.2, "PBE0-D3(BJ)": 20.9, "r²SCAN-D4": 16.3, "LC-ωPBE-D3(BJ)": 23.9, "CCSD(T)": 19.7, "ωB97M-V in C-PCM": 19.4}, "energy_without_thermal_terms_by_ωB97M-V_kJ_per_mol": 27.1}, "starts_in_the_search": 10095, "series": ["Si–OSi(OH)₃, with OH or CH₃ on the centre, in which what changes is the number of CH₃ groups on the centre", "Si(CH₃)₂(OH)–OSi(OH)₃ with each etchant"], "structures_ang": {"the separate cluster": ["C -1.664 -0.910 -0.909", "Si -0.619 0.606 -0.690", "C -1.565 2.160 -0.373", "O 0.305 0.890 -2.043", "O 0.395 0.354 0.603", "Si 1.507 -0.629 1.241", "O 2.717 0.199 1.962", "O 0.925 -1.511 2.490", "O 2.026 -1.560 -0.007", "H -2.238 -1.118 0.008", "H -1.037 -1.790 -1.127", "H -2.376 -0.781 -1.740", "H -0.884 3.019 -0.255", "H -2.253 2.375 -1.207", "H -2.163 2.066 0.548", "H 0.799 0.147 -2.421", "H 3.251 0.804 1.426", "H 0.165 -2.091 2.334", "H 2.707 -2.229 0.160"], "the reactants' complex": ["C -2.840 -0.902 -1.927", "Si -2.074 -0.870 -0.241", "C -3.300 -0.972 1.145", "O -1.017 -2.167 -0.188", "O -1.194 0.513 -0.034", "Si 0.321 1.100 -0.315", "O 0.238 2.677 0.130", "O 0.579 1.089 -1.960", "O 1.439 0.235 0.438", "O 1.051 -1.766 -1.957", "O 2.162 -1.793 -1.033", "O 3.641 1.397 1.264", "O 0.589 -1.754 1.962", "O 2.674 3.836 0.544", "H -2.066 -0.843 -2.709", "H -3.416 -1.829 -2.080", "H -3.525 -0.048 -2.056", "H -3.921 -1.878 1.053", "H -3.969 -0.095 1.137", "H -2.786 -1.002 2.119", "H -0.468 -2.188 0.640", "H 1.100 3.152 0.240", "H 0.772 0.189 -2.289", "H 1.965 -0.986 -0.444", "H 0.284 -2.059 -1.396", "H 3.685 1.289 2.226", "H 2.799 0.919 0.980", "H 0.928 -0.941 1.479", "H 0.095 -1.416 2.724", "H 3.135 3.002 0.822", "H 3.117 4.110 -0.274"], "saddle 1": ["C 0.940 -1.763 0.122", "Si 1.433 0.017 -0.124", "C 3.032 0.709 0.533", "O 1.764 -0.096 -1.817", "O 0.216 1.167 -0.144", "Si -1.351 1.429 -0.490", "O -1.536 2.915 -1.165", "O -1.942 0.236 -1.445", "O -2.260 1.511 0.858", "O 0.797 0.010 2.232", "O 0.678 1.391 2.695", "O -0.349 -0.876 -3.279", "O -1.623 -0.628 2.327", "O -2.872 -1.924 0.197", "H 1.046 -2.097 1.163", "H 1.556 -2.411 -0.521", "H -0.111 -1.903 -0.174", "H 2.891 1.341 1.419", "H 3.697 -0.126 0.812", "H 3.547 1.296 -0.245", "H 2.103 0.714 -2.226", "H -1.099 3.094 -2.010", "H -1.378 -0.177 -2.157", "H -2.130 0.753 1.494", "H 0.428 1.851 1.872", "H -0.421 -1.842 -3.251", "H 0.500 -0.662 -2.806", "H -0.585 -0.413 2.319", "H -1.893 -0.684 3.254", "H -2.451 -1.587 1.019", "H -2.627 -1.246 -0.464"], "intermediate 1": ["C 0.935 -2.005 0.579", "Si 1.041 -0.138 0.366", "C 2.678 0.784 0.409", "O 1.047 -0.242 -1.475", "O -0.351 0.811 0.248", "Si -1.935 0.823 -0.080", "O -2.233 2.015 -1.166", "O -2.448 -0.641 -0.613", "O -2.812 1.175 1.258", "O 0.809 -0.039 2.263", "O 0.704 1.345 2.708", "O -0.910 -1.638 -2.600", "O -1.699 -0.603 3.034", "O -0.016 1.865 -2.783", "H 1.062 -2.347 1.617", "H 1.695 -2.499 -0.047", "H -0.050 -2.353 0.225", "H 3.089 0.919 1.419", "H 3.424 0.246 -0.200", "H 2.556 1.780 -0.050", "H 1.883 -0.573 -1.832", "H -1.499 2.101 -1.827", "H -1.951 -1.060 -1.363", "H -2.565 0.579 2.010", "H 0.060 1.708 2.068", "H -0.741 -2.584 -2.482", "H -0.109 -1.176 -2.213", "H -1.941 -1.507 2.784", "H -0.747 -0.500 2.747", "H 0.451 1.123 -2.306", "H 0.572 2.630 -2.696"], "saddle 2": ["C 0.744 1.260 -2.134", "Si -0.284 -0.271 -1.851", "C 0.475 -1.813 -1.124", "O -1.933 -0.116 -1.661", "O -0.179 0.509 0.422", "Si -1.093 0.021 1.631", "O -2.611 -0.264 1.012", "O -1.179 1.184 2.814", "O -0.669 -1.370 2.392", "O -0.383 -0.660 -3.566", "O -1.238 -1.813 -3.801", "O 2.395 0.445 1.048", "O 1.985 -1.391 3.018", "O -0.178 3.167 0.798", "H 1.083 1.325 -3.180", "H 1.626 1.269 -1.478", "H 0.150 2.159 -1.908", "H 1.447 -1.579 -0.664", "H 0.632 -2.577 -1.900", "H -0.164 -2.244 -0.339", "H -2.288 -0.180 -0.750", "H -3.233 -0.827 1.494", "H -1.020 2.086 2.480", "H 0.272 -1.428 2.696", "H -2.102 -1.504 -3.466", "H 1.435 0.479 0.750", "H 2.878 0.066 0.299", "H 2.250 -0.720 2.335", "H 2.188 -0.978 3.871", "H -0.146 2.206 0.528", "H -0.862 3.559 0.237"], "the products' complex": ["C -1.690 -2.983 -0.470", "Si -0.134 -2.084 -0.031", "C 1.185 -3.088 0.785", "O 0.524 -1.352 -1.361", "O -0.274 1.847 -0.487", "Si 1.285 2.098 -0.233", "O 1.877 3.449 -0.991", "O 1.679 2.441 1.329", "O 2.178 0.802 -0.751", "O -0.474 -0.900 1.146", "O -1.543 -0.008 0.729", "O -0.909 0.484 -2.665", "O -2.012 3.855 -0.343", "O 1.053 0.381 3.013", "H -2.167 -3.399 0.432", "H -1.463 -3.817 -1.155", "H -2.410 -2.317 -0.969", "H 2.056 -2.463 1.038", "H 0.809 -3.555 1.709", "H 1.520 -3.888 0.106", "H -0.070 -0.793 -1.936", "H 1.745 3.499 -1.949", "H 1.466 1.738 1.991", "H 1.665 -0.006 -0.976", "H -1.022 0.755 0.273", "H -1.867 0.345 -2.659", "H -0.721 1.080 -1.879", "H -1.342 3.113 -0.373", "H -1.894 4.257 0.529", "H 0.476 -0.133 2.400", "H 0.475 0.640 3.746"]}, "run_times": ["search by a learned potential (OrbMol-v2) plus a model of solvation (31 atoms): 848 s on 32 vCPUs (Intel Xeon).", "convergence of saddles, with the descents to their ends, by B3LYP-D4 in C-PCM water, in PySCF, 2 runs (31 atoms): 797 to 1,137 s each on 16 vCPUs (AMD EPYC).", "relaxation of the lowest candidates by B3LYP-D4 in C-PCM water, in PySCF, 3 runs (31 atoms): 435 to 515 s each on 16 vCPUs (AMD EPYC).", "vibrations by B3LYP-D4 in C-PCM water, in PySCF, 5 runs (31 atoms): 633 to 979 s each on 32 vCPUs (AMD EPYC).", "search by a learned potential (OrbMol-v2) plus a model of solvation, 3 runs (12 to 19 atoms): 212 to 329 s each on 16 vCPUs (AMD EPYC, Intel Xeon).", "relaxation of the lowest candidates by B3LYP-D4 in C-PCM water, in PySCF (19 atoms): 268 s on 8 vCPUs (AMD EPYC).", "vibrations by B3LYP-D4 in C-PCM water, in PySCF (19 atoms): 309 s on 16 vCPUs (Intel Xeon).", "relaxation of the lowest candidates by B3LYP-D4 in C-PCM water, in PySCF, 4 runs (4 to 14 atoms): 19 to 139 s each on 4 vCPUs (AMD EPYC, Intel Xeon).", "vibrations by B3LYP-D4 in C-PCM water, in PySCF, 4 runs (4 to 14 atoms): 13 to 291 s each on 4 vCPUs (AMD EPYC).", "search by a learned potential (OrbMol-v2) plus a model of solvation, 2 runs (4 to 9 atoms): 60 to 208 s each on 4 vCPUs (AMD EPYC).", "def2-TZVPD single points in PySCF, in four functionals in SMD water, and in ωB97M-V also in C-PCM and a vacuum, 5 runs (31 atoms): 766 to 1,028 s each on 8 vCPUs (AMD EPYC, Intel Xeon).", "def2-TZVPD single points in PySCF, in four functionals in SMD water, and in ωB97M-V also in C-PCM and a vacuum, 5 runs (4 to 19 atoms): 22 to 673 s each on 4 vCPUs (AMD EPYC, Intel Xeon)."]}